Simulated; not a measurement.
{"formula": "Sr2Au3As", "space_group": "Fmmm", "property": "Mössbauer parameters", "of": {"nucleus": "197Au"}, "method": {"name": "r²SCAN", "program": "dft", "known_error": "Those of linear gold(I) were 11 to 38% too small, and those of square-planar gold(III) up to 1.9 mm/s off, most of all where the measured one is near zero."}, "notes": ["Spin–orbit coupling is left out, which can move the gradients at and beside Au. In our tests it moved some heavy elements' by next to nothing, and Bi's in Bi₂Se₃ by over half.", "The line was fitted to shifts from −1.47 to +2.45 mm/s, so one outside that range may be further off."], "structure": {"cell": {"a": 8.099, "b": 9.249, "c": 16.134}, "sites": [["Sr", "8f", 0.25, 0.25, 0.25], ["Sr", "8g", 0.2383, 0, 0], ["Au", "8i", 0, 0, 0.1707], ["Au", "16m", 0, 0.242, 0.4148], ["As", "8i", 0, 0, 0.3345]], "relaxed_in": "r²SCAN", "starting_structure": "a calculated one from the Alexandria database"}, "values": {"sites": {"Au1": {"isomer_shift_mm_per_s": null, "quadrupole_splitting_mm_per_s": 4.05, "Vzz_1e21_V_per_m2": 36.8, "asymmetry": 0.49, "Vzz_axis": "along a"}, "Au2": {"isomer_shift_mm_per_s": null, "quadrupole_splitting_mm_per_s": 4.54, "Vzz_1e21_V_per_m2": 41.0, "asymmetry": 0.51, "Vzz_axis": "along a"}}}, "ground_state": {"method": "r²SCAN", "program": "dft", "energy_above_hull_meV_per_atom": 36, "magnetic_order": "none"}, "notes_on_the_results": {"notes": ["The parameters are for atoms at rest. Velocities are for the γ ray of 77.3 keV. The splitting has the sign of eQVzz, for the ground level's tabulated quadrupole moment Q of +547 mb (Stone, IAEA, INDC(NDS)-0833, 2021). A site's number counts its element's sites in the structure's order.", "At Au1 the isomer shift comes out as +4.70 mm/s.", "At Au2 the isomer shift comes out as +4.63 mm/s.", "By Löwdin's projections in the DFT code, Au1's d orbitals hold 9.70 electrons, and dxy + dx²−y² − (dxz + dyz)/2 − dz² is −0.04, with z along the axis of Vzz; Au2's d orbitals hold 9.70 electrons, and dxy + dx²−y² − (dxz + dyz)/2 − dz² is −0.04, with z along the axis of Vzz. These counts move charge from anions to cations, so they compare only between sites with like neighbours, and to about 0.03 electron. A positive imbalance makes Vzz more positive, but uneven p orbitals, which aren't counted, often outweigh it.", "The isomer shift is against a source in Pt, from the density at the nucleus by a straight line that is fitted to the measured shifts of 12 sites. It misses those by nearly a fifth of their range, so the shift isn't given as a value."]}, "run_times": {"this_property": ["r²SCAN single point with electric field gradients (12 atoms, 720 k-points): 3.8 min on 4 vCPUs (Intel Xeon).", "r²SCAN single point with electric field gradients on a coarser k-mesh as a check (12 atoms, 288 k-points): 71 s on 4 vCPUs (Intel Xeon).", "r²SCAN single point (12 atoms, 288 k-points): 27 s on 16 vCPUs (Intel Xeon).", "Together these used 27 vCPU-minutes."]}}